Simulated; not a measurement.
{"formula": "Ca5Po4Se", "space_group": "Immm", "property": "Bader charges", "method": {"name": "r²SCAN+rVV10, with Bader's analysis of the density", "program": "our DFT code", "known_error": "In our tests on over 100 crystals, our DFT code's and VASP's mean charges of an element differed by 0.01 e in the median, and by about 0.3 e at most, in perchlorates, where our DFT code's match a calculation with all the electrons."}, "notes": ["A Bader charge is not an oxidation state: in a salt it's usually smaller, and in an alloy it also counts how the atoms share the space.", "Our own script averages the atoms' charges, and gives any maximum of the density on a bond between two like atoms of a non-metal or metalloid to those atoms.", "The values leave out spin–orbit coupling.", "The remaining notes are on the crystal's structure and ground state.", "Nearly all the compounds of Po from which the hull is built are copies of like elements' compounds, so a missing competing phase is likelier than usual.", "Without spin–orbit coupling, the gap in r²SCAN+rVV10 of a compound of Pb, Bi or Po can be far wider than the real one, as it is in PbTe and Bi₂Te₃.", "With spin–orbit coupling a gap in r²SCAN+rVV10 is usually too narrow, so it needn't be nearer the real one than the gap without."], "values": {"mean_charges_e": {"Ca": 1.46, "Po": -1.44, "Se": -1.54}, "mean_basin_volumes_Å3": {"Ca": 15.1, "Po": 52.0, "Se": 42.8}}, "structure": {"cell": {"a": 4.496, "b": 6.406, "c": 22.634}, "sites": [["Ca", "2a", 0, 0, 0], ["Ca", "4i", 0, 0, 0.2027], ["Ca", "4i", 0, 0, 0.4105], ["Po", "4j", 0.5, 0, 0.0997], ["Po", "4j", 0.5, 0, 0.3049], ["Se", "2d", 0.5, 0, 0.5]], "relaxed_in": "r²SCAN+rVV10", "starting_structure": "a guess, made by putting other elements into another crystal's structure, with its cell estimated from like compounds, by learned potentials and a fit to DFT's volumes"}, "ground_state": {"method": "r²SCAN+rVV10", "program": "our DFT code", "energy_above_hull_meV_per_atom": 28, "magnetic_order": "none"}, "run_times": {"this_property": ["Our DFT code, r²SCAN+rVV10 single point with Bader charges (10 atoms, 120 k-points): 47 s on 4 vCPUs (Intel Xeon)."]}}